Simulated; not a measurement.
{"formula": "Sr3Ag2Fe2O5Se2", "space_group": "I4/mmm", "property": "effective masses", "method": {"name": "r²SCAN without spin–orbit coupling or phonons, as the bare bands' conductivity masses, averaged over each edge's carriers at 300 K", "program": "The DFT code and BoltzTraP2 26.3.1", "known_error": "We have no test on magnets or on bands as narrow as its electrons', whose masses depend strongly on the functional, and whose real carriers often hop as small polarons."}, "notes": ["A carrier's mass is the harmonic mean over directions.", "The distance to the next band is the least at one k-point, among the states within 0.1 eV of the edge.", "The masses are averaged over magnetic domains.", "The moments are held in their order, which a real crystal may have lost at 300 K. Another order, even of nearly the same energy, can halve or double a heavy mass.", "Values are capped at 50 mₑ. A heavier mass is only rough, and the interpolation's noise can make it far too light.", "The remaining notes are on the crystal's structure and ground state.", "r²SCAN can choose the wrong magnetic order, or give one to a crystal that really has none."], "caution": "The crystal's structure or ground state is in some doubt; see the notes after the results.", "structure": {"cell": {"a": 3.986, "c": 28.394}, "sites": [["Ag", "4d", 0, 0.5, 0.25], ["Sr", "2a", 0, 0, 0], ["Sr", "4e", 0, 0, 0.1296], ["Fe", "4e", 0, 0, 0.4345], ["O", "2b", 0, 0, 0.5], ["O", "8g", 0, 0.5, 0.074], ["Se", "4e", 0, 0, 0.3178]], "relaxed_in": "r²SCAN", "starting_structure": "a calculated one from the Open Quantum Materials Database"}, "values": {"electron_mass_mₑ": 23, "electron_masses_by_direction_mₑ": {"in the ab plane": 17, "along c": "over 50"}, "electron_density_of_states_mass_mₑ": 27, "effective_density_of_conduction_states_at_300_K_per_cm3": 3.5e+21, "distance_to_the_next_conduction_band_of_its_spin_eV": 0.0, "hole_mass_mₑ": 0.92, "hole_masses_by_direction_mₑ": {"in the ab plane": 0.61, "along c": "over 50"}, "hole_density_of_states_mass_mₑ": 3.5, "effective_density_of_valence_states_at_300_K_per_cm3": 1.7e+20, "distance_to_the_next_valence_band_of_its_spin_eV": 0.0}, "ground_state": {"method": "r²SCAN", "program": "dft", "energy_above_hull_meV_per_atom": 0, "magnetic_order": "antiferromagnetic"}, "notes_on_the_results": {"notes": ["Electrons: 16.6 mₑ in the ab plane and 130 along c, with a harmonic mean of 23.4. Their density-of-states mass, with all bands and valleys, is 26.8 mₑ. Two bands of one spin meet at the edge.", "Holes: 0.61 mₑ in the ab plane and over 200 along c, with a harmonic mean of 0.92. Their density-of-states mass, with all bands and valleys, is 3.52 mₑ. Two bands of one spin meet at the edge.", "The magnetic cell is twice as large as the crystal's primitive cell. That folds the bands, so the next band can be the same one, brought from another wavevector.", "The remaining notes are on the crystal's structure and ground state.", "Without a U, the gap in r²SCAN of a compound with moments on an open d shell can be several times too narrow."]}, "run_times": {"this_property": ["r²SCAN single point with band energies, 7 runs (28 atoms, 80 k-points, spin-polarised): from 30 s (bands at 2 k-points) to 2.8 min (bands at 320 k-points) on 16 vCPUs (AMD EPYC), summing to 12 min.", "BoltzTraP2, band interpolation and Boltzmann transport (28 atoms, 24 bands, 677 irreducible k-points): 16 s on 4 vCPUs (AMD EPYC).", "Together these used 3.1 vCPU-hours."]}}